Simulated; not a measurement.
{"formula": "C10H18FN7STe", "space_group": "P-1", "property": "electric field gradients and quadrupole couplings", "method": {"name": "r²SCAN+rVV10", "program": "dft", "known_error": "In our tests on 74 crystals, 83 quadrupole couplings of various elements lay typically 10% from the measured ones, and within 25% four times in five, though small ones can be far off."}, "notes": ["The gradients are for atoms at rest. Vzz is the tensor's principal value of largest size. A coupling is the size of eQVzz/h, for the isotope's tabulated quadrupole moment Q (Stone, IAEA, INDC(NDS)-0833, 2021). A site's number counts its element's sites in the structure's order.", "Spin–orbit coupling is left out, which can move the gradients at and beside Te. In our tests it moved some heavy elements' by next to nothing, and Bi's in Bi₂Se₃ by over half.", "Our tests had no ²H, and no ¹⁴N in a molecule. Where water or a CH₃, NH₃ or NH₄ group turns, a measured coupling is an average, and can be far smaller.", "The remaining notes are on the crystal's structure and ground state.", "In a crystal of molecules, the gap in r²SCAN+rVV10 was typically 35 to 45% narrower than by G₀W₀ in our tests."], "caution": "Some of these results are doubtful; see the notes after them.", "structure": {"cell": {"a": 7.608, "b": 9.65, "c": 10.768, "alpha": 77.31, "beta": 82.47, "gamma": 82.49}, "sites": [["C", "2i", -0.0009, 0.3243, 0.4062], ["C", "2i", 0.077, 0.7591, 0.1238], ["C", "2i", 0.1168, 0.7836, 0.5388], ["C", "2i", 0.1858, 0.0658, 0.8488], ["C", "2i", 0.2482, 0.8134, 0.6139], ["C", "2i", 0.2605, 0.7366, 0.7426], ["C", "2i", 0.2628, 0.3698, 0.0659], ["C", "2i", 0.3222, 0.3211, 0.596], ["C", "2i", 0.4643, 0.5917, 0.2996], ["C", "2i", 0.4782, 0.1884, 0.983], ["H", "2i", 0.0986, 0.7877, 0.0193], ["H", "2i", 0.1236, 0.6469, 0.1563], ["H", "2i", 0.0957, 0.0094, 0.8116], ["H", "2i", 0.1486, 0.8253, 0.1654], ["H", "2i", 0.1929, 0.0207, 0.9509], ["H", "2i", 0.1719, 0.4643, 0.0346], ["H", "2i", 0.1915, 0.2882, 0.1327], ["H", "2i", 0.224, 0.2456, 0.6078], ["H", "2i", 0.2617, 0.4284, 0.5559], ["H", "2i", 0.3179, 0.0563, 0.7963], ["H", "2i", 0.3665, 0.4, 0.1128], ["H", "2i", 0.3508, 0.637, 0.3563], ["H", "2i", 0.4147, 0.1047, 0.0529], ["H", "2i", 0.4339, 0.2909, 0.5294], ["H", "2i", 0.4227, 0.5876, 0.2079], ["H", "2i", 0.4127, 0.7801, 0.9766], ["H", "2i", 0.4697, 0.8494, 0.1041], ["H", "2i", 0.4947, 0.5172, 0.6505], ["N", "2i", 0.0876, 0.414, 0.3567], ["N", "2i", 0.1098, 0.855, 0.4213], ["N", "2i", 0.1117, 0.2158, 0.8296], ["N", "2i", 0.2739, 0.6713, 0.8455], ["N", "2i", 0.3558, 0.9081, 0.5598], ["N", "2i", 0.3499, 0.3149, 0.9538], ["N", "2i", 0.3936, 0.3145, 0.7178], ["Te", "2i", 0.2969, 0.9926, 0.3743], ["S", "2i", 0.2289, 0.3434, 0.8347], ["F", "2i", 0.1761, 0.0432, 0.1995]], "relaxed_in": "r²SCAN+rVV10", "starting_structure": "a measured one from the Crystallography Open Database"}, "values": {"sites": {"C1": {"Vzz_1e21_V_per_m2": -3.49, "asymmetry": 0.03}, "C2": {"Vzz_1e21_V_per_m2": 3.65, "asymmetry": 0.15}, "C3": {"Vzz_1e21_V_per_m2": -1.32, "asymmetry": 0.2}, "C4": {"Vzz_1e21_V_per_m2": 3.61, "asymmetry": 0.19}, "C5": {"Vzz_1e21_V_per_m2": -1.35, "asymmetry": 0.13}, "C6": {"Vzz_1e21_V_per_m2": -3.66, "asymmetry": 0.03}, "C7": {"Vzz_1e21_V_per_m2": 3.69, "asymmetry": 0.12}, "C8": {"Vzz_1e21_V_per_m2": 3.4, "asymmetry": 0.17}, "C9": {"Vzz_1e21_V_per_m2": 3.27, "asymmetry": 0.15}, "C10": {"Vzz_1e21_V_per_m2": 3.61, "asymmetry": 0.03}, "H1": {"Vzz_1e21_V_per_m2": 2.68, "asymmetry": 0.08, "isotope": "2H", "quadrupole_coupling_size_MHz": 0.185, "highest_NQR_line_MHz": 0.143}, "H2": {"Vzz_1e21_V_per_m2": 2.75, "asymmetry": 0.09, "isotope": "2H", "quadrupole_coupling_size_MHz": 0.19, "highest_NQR_line_MHz": 0.147}, "H3": {"Vzz_1e21_V_per_m2": 2.59, "asymmetry": 0.08, "isotope": "2H", "quadrupole_coupling_size_MHz": 0.179, "highest_NQR_line_MHz": 0.138}, "H4": {"Vzz_1e21_V_per_m2": 2.65, "asymmetry": 0.08, "isotope": "2H", "quadrupole_coupling_size_MHz": 0.183, "highest_NQR_line_MHz": 0.141}, "H5": {"Vzz_1e21_V_per_m2": 2.65, "asymmetry": 0.07, "isotope": "2H", "quadrupole_coupling_size_MHz": 0.183, "highest_NQR_line_MHz": 0.141}, "H6": {"Vzz_1e21_V_per_m2": 2.77, "asymmetry": 0.09, "isotope": "2H", "quadrupole_coupling_size_MHz": 0.192, "highest_NQR_line_MHz": 0.148}, "H7": {"Vzz_1e21_V_per_m2": 2.63, "asymmetry": 0.06, "isotope": "2H", "quadrupole_coupling_size_MHz": 0.182, "highest_NQR_line_MHz": 0.139}, "H8": {"Vzz_1e21_V_per_m2": 2.74, "asymmetry": 0.08, "isotope": "2H", "quadrupole_coupling_size_MHz": 0.189, "highest_NQR_line_MHz": 0.146}, "H9": {"Vzz_1e21_V_per_m2": 2.68, "asymmetry": 0.07, "isotope": "2H", "quadrupole_coupling_size_MHz": 0.185, "highest_NQR_line_MHz": 0.142}, "H10": {"Vzz_1e21_V_per_m2": 2.76, "asymmetry": 0.07, "isotope": "2H", "quadrupole_coupling_size_MHz": 0.191, "highest_NQR_line_MHz": 0.146}, "H11": {"Vzz_1e21_V_per_m2": 2.74, "asymmetry": 0.07, "isotope": "2H", "quadrupole_coupling_size_MHz": 0.19, "highest_NQR_line_MHz": 0.146}, "H12": {"Vzz_1e21_V_per_m2": 2.74, "asymmetry": 0.06, "isotope": "2H", "quadrupole_coupling_size_MHz": 0.19, "highest_NQR_line_MHz": 0.145}, "H13": {"Vzz_1e21_V_per_m2": 2.63, "asymmetry": 0.06, "isotope": "2H", "quadrupole_coupling_size_MHz": 0.181, "highest_NQR_line_MHz": 0.139}, "H14": {"Vzz_1e21_V_per_m2": 2.77, "asymmetry": 0.07, "isotope": "2H", "quadrupole_coupling_size_MHz": 0.191, "highest_NQR_line_MHz": 0.147}, "H15": {"Vzz_1e21_V_per_m2": 2.83, "asymmetry": 0.07, "isotope": "2H", "quadrupole_coupling_size_MHz": 0.195, "highest_NQR_line_MHz": 0.15}, "H16": {"Vzz_1e21_V_per_m2": 2.69, "asymmetry": 0.07, "isotope": "2H", "quadrupole_coupling_size_MHz": 0.186, "highest_NQR_line_MHz": 0.143}, "H17": {"Vzz_1e21_V_per_m2": 2.75, "asymmetry": 0.06, "isotope": "2H", "quadrupole_coupling_size_MHz": 0.19, "highest_NQR_line_MHz": 0.145}, "H18": {"Vzz_1e21_V_per_m2": 2.7, "asymmetry": 0.07, "isotope": "2H", "quadrupole_coupling_size_MHz": 0.187, "highest_NQR_line_MHz": 0.143}, "N1": {"Vzz_1e21_V_per_m2": -8.22, "asymmetry": 0.09, "Vzz_axis": "towards a neighbouring C", "isotope": "14N", "quadrupole_coupling_size_MHz": 4.06, "highest_NQR_line_MHz": 3.14}, "N2": {"Vzz_1e21_V_per_m2": -7.97, "asymmetry": 0.51, "Vzz_axis": "at 50° to its shortest bond (to C)", "isotope": "14N", "quadrupole_coupling_size_MHz": 3.94, "highest_NQR_line_MHz": 3.46}, "N3": {"Vzz_1e21_V_per_m2": -10.9, "asymmetry": 0.22, "Vzz_axis": "at 78° to its shortest bond (to C)", "isotope": "14N", "quadrupole_coupling_size_MHz": 5.4, "highest_NQR_line_MHz": 4.35}, "N4": {"Vzz_1e21_V_per_m2": -8.15, "asymmetry": 0.09, "Vzz_axis": "towards a neighbouring C", "isotope": "14N", "quadrupole_coupling_size_MHz": 4.03, "highest_NQR_line_MHz": 3.11}, "N5": {"Vzz_1e21_V_per_m2": -7.93, "asymmetry": 0.91, "Vzz_axis": "at 61° to its shortest bond (to C)", "isotope": "14N", "quadrupole_coupling_size_MHz": 3.92, "highest_NQR_line_MHz": 3.83}, "N6": {"Vzz_1e21_V_per_m2": -11.0, "asymmetry": 0.24, "Vzz_axis": "at 78° to its shortest bond (to C)", "isotope": "14N", "quadrupole_coupling_size_MHz": 5.45, "highest_NQR_line_MHz": 4.41}, "N7": {"Vzz_1e21_V_per_m2": -11.5, "asymmetry": 0.34, "Vzz_axis": "at 70° to its shortest bond (to C)", "isotope": "14N", "quadrupole_coupling_size_MHz": 5.69, "highest_NQR_line_MHz": 4.76}, "Te": {"Vzz_1e21_V_per_m2": 69.2, "asymmetry": 0.88}, "S": {"Vzz_1e21_V_per_m2": -20.7, "asymmetry": 0.26, "isotope": "33S", "quadrupole_coupling_size_MHz": 34.8, "highest_NQR_line_MHz": 17.6}, "F": {"Vzz_1e21_V_per_m2": 8.77, "asymmetry": 0.25}}}, "ground_state": {"method": "r²SCAN+rVV10", "program": "dft", "energy_above_hull_meV_per_atom": 324, "magnetic_order": "none"}, "notes_on_the_results": {"notes": ["By Löwdin's projections, N3's p orbital along the axis of Vzz holds 1.69 electrons, and the two across it 1.17 each on average; N6's p orbital along the axis of Vzz holds 1.70 electrons, and the two across it 1.17 each on average; N7's p orbital along the axis of Vzz holds 1.69 electrons, and the two across it 1.14 each on average. These counts move charge from anions to cations, so they compare only between sites with like neighbours, and to about 0.03 electron. In our tests such counts followed large changes of a gradient, but not always those of about 10%.", "Where the asymmetry is near 1, Vzz's sign and axis say little.", "The remaining notes are on the crystal's structure and ground state.", "Its volume ends 6% smaller than in the measured structure from which it began. The calculation leaves out thermal and zero-point expansion."]}, "run_times": {"this_property": ["r²SCAN+rVV10 single point with electric field gradients (76 atoms, 60 k-points): 41 s on 16 vCPUs (Intel Xeon).", "r²SCAN+rVV10 single point (76 atoms, 60 k-points): 77 s on 16 vCPUs (Intel Xeon).", "Together these used 31 vCPU-minutes."]}}